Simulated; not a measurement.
{"material": "Fm-3m NbN(100) on Pm-3m Cu₃Au(110)", "family": "joints between two conductors", "design": {"substrate": "Cu3Au", "film": "NbN", "fit": 1}, "method": "One abrupt interface between two stoichiometric slabs in vacuum, at 0 K, with the film strained to the substrate. Indices are on the axes of each space group's standard setting. Each crystal was relaxed beforehand in r²SCAN+rVV10 in VASP. The learned potential PET-MAD ranked its faces and endings, and with D3 chose the arrangement, and but for magnetic metals and some other magnets set the film's thinning and inner displacements and each slab's far face, which DFT holds as they are. r²SCAN+rVV10 in our DFT code (PAW, 480 eV, dipole correction) relaxed up to 6 Å on each side of the interface, and the same atoms of each slab alone, for up to three pairs of endings. The values are those of the pair with the highest work of separation less the cost of its two cuts, which is the potential's less what the bare slabs gain in DFT.", "check_against_measurements": {"summary": "The works were compared with published values for 30 pairs. The 6 pairs of solid elements, whose values rest on estimated surface energies, were 0.27 J/m² off (root mean square), but the 24 of a metal on a carbide, nitride or boride, mostly measured as liquid drops and then raised by 28% (the median by which the solid metals' calculated surface energies exceed their liquids' measured surface tensions), were 1.3 J/m² too high on average, and their differences hardly beat predicting none (1.15 against 1.26 J/m²). The work functions of 41 faces, nearly all of elements, were 0.31 eV off, and 0.11 eV too low on average. Works between other compounds, and the distance, are unchecked. About a fifth of the library was added after this comparison: most of its magnets, ordered alloys and semimetals, every crystal of over 24 atoms, and those with Pr, Nd or a noble gas.", "properties": {"work of separation": {"bar": "missed, with an error in a change of 1.18 J/m², against a bar of 0.45 and 1.44 for predicting no change", "least_change_taken_as_resolved": "1.45 J/m²"}, "contact potential": {"bar": "missed, with an error in a change of 0.41 eV, against a bar of 0.30 and 0.82 for predicting no change", "least_change_taken_as_resolved": "0.45 eV"}}}, "warnings": ["Nothing tests how far the two crystals would react in time, or whether this interface could be grown. Other faces, endings or oxygen contents can give very different values."], "substrate": {"formula": "Cu3Au", "space_group": "Pm-3m", "lattice_lengths_A": [3.726, 3.726, 3.726], "face": "(110)", "cells_in_the_ending": 1, "outer_planes_before_relaxing": "Cu₂, CuAu at 1.3 Å, Cu₂ at 2.6 Å", "on_the_relaxed_bare_face": "each element's outermost atom lies at a depth of 0.0 Å for Cu and 1.0 Å for Au", "bare_work_function_eV": 4.49}, "film": {"formula": "NbN", "space_group": "Fm-3m", "lattice_lengths_A": [4.404, 4.404, 4.404], "face": "(100)", "cells_in_the_ending": 1, "outer_planes_before_relaxing": "NbN, NbN at 2.2 Å", "on_the_relaxed_bare_face": "each element's outermost atom lies at a depth of 0.0 Å for N and 0.4 Å for Nb", "note": "The lattice lengths are the unstrained crystal's, and the bare levels the strained film's.", "bare_work_function_eV": 3.06}, "fit": "6 cells of NbN(100) on 3 of Cu₃Au(110), with [011] along [1-11], in 58.9 Å² and 132 atoms; the film is strained by +3.6% and −2.3% in the plane and +0.1% along its normal", "values": {"work_of_separation_J_per_m2": 1.91, "shortest_distance_across_A": 2.07, "contact_potential_eV": -1.42}, "standard_errors": {"work_of_separation_J_per_m2": 0.02, "contact_potential_eV": 0.15, "shortest_distance_across_A": 0.01}, "definitions": {"work_of_separation_J_per_m2": "The energy to part the interface into two relaxed slabs, with the film still strained.", "shortest_distance_across_A": "The shortest distance between an atom of the substrate and one of the film.", "contact_potential_eV": "The film's work function less the substrate's, on the bare faces that join.", "standard_errors": "Rough allowances for tied endings, a field in a slab, charge in r²SCAN's bands or a semimetal's gap on the k-mesh. They aren't statistical, and leave out the method's own error."}, "search": ["the learned potential PET-MAD, with D3's dispersion, relaxed 32 placings of 2 pairs of endings, and has a work of separation of 2.01 J/m² for this one", "Cu₃Au ends, before relaxing and in one cell of its face, in Cu₂, CuAu at 1.3 Å, Cu₂ at 2.6 Å", "NbN ends, before relaxing and in one cell of its face, in NbN, NbN at 2.2 Å"], "other_endings": ["in the same DFT with Cu₃Au ending in CuAu, Cu₂ at 1.3 Å, CuAu at 2.6 Å, which ranks 0.03 J/m² behind: contact potential −1.72 eV and work of separation 1.87 J/m², with a bare work function of 4.79 eV for Cu₃Au and N–Cu nearest across (its joined cell's furthest atom, of N, moved 0.27 Å)", "another pair of endings ties with the first, in this ranking or in the potential's alone, so its values could have come first"], "bonding": "shortest distance across 2.07 Å (N–Cu, the film's atom first); contacts within 1.17 times their covalent radii and 0.7 Å of both atoms' shortest: N–Cu 6.8 per nm² at 2.07–2.10 Å, Nb–Cu 15.3 per nm² at 2.61–3.32 Å", "structure": {"cell_A": [[3.726, 5.269, 0.0], [-7.452, 5.269, 0.0], [0.0, 0.0, 38.4]], "symbols": "Cu Au Cu Cu Cu Au Cu Cu Cu Au Cu Cu Cu Au Cu Cu Cu Au Cu Cu Cu Au Cu Cu Cu Au Cu Cu Cu Au Cu Cu Cu Au Cu Cu Cu Au Cu Cu Cu Au Cu Cu Cu Au Cu Cu Cu Au Cu Cu Cu Au Cu Cu Cu Au Cu Cu Nb N Nb N Nb N Nb N Nb N Nb N Nb N Nb N Nb N Nb N Nb N Nb N Nb N Nb N Nb N Nb N Nb N Nb N Nb N Nb N Nb N Nb N Nb N Nb N Nb N Nb N Nb N Nb N Nb N Nb N Nb N Nb N Nb N Nb N Nb N Nb N", "substrate_atoms": 60, "positions_from_the_learned_potential_A": [[-3.73, 5.27, 6.81], [-3.72, 7.9, 6.74], [-1.86, 9.22, 8.0], [-1.86, 6.59, 8.0], [-3.74, 7.9, 9.35], [-3.72, 5.27, 9.37], [-1.86, 6.59, 10.65], [-1.86, 9.22, 10.65], [-3.73, 5.27, 11.97], [-3.73, 7.9, 11.97], [-5.59, 3.95, 13.28], [-1.86, 6.59, 13.28], [-3.73, 7.9, 14.56], [-3.73, 5.27, 14.59], [-1.83, 6.65, 15.78], [-5.55, 3.95, 15.93], [-3.79, 5.24, 17.23], [-3.72, 7.91, 17.16], [-2.0, 9.25, 18.51], [-1.84, 6.54, 18.16], [3.72, 5.27, 6.81], [0.0, 2.63, 6.74], [1.86, 3.95, 8.0], [-5.59, 6.59, 8.0], [-0.01, 2.63, 9.35], [-7.45, 5.27, 9.37], [-5.59, 6.59, 10.65], [1.86, 3.95, 10.65], [0.0, 0.0, 11.97], [-0.0, 2.63, 11.97], [1.86, 3.95, 13.28], [-5.59, 6.59, 13.28], [-0.04, 2.62, 14.61], [-3.72, 10.53, 14.59], [-5.62, 6.59, 15.92], [1.83, 3.89, 15.79], [-7.38, 5.29, 17.24], [-0.08, 2.59, 17.32], [1.83, 3.98, 18.18], [-5.43, 6.55, 18.49], [-0.0, 5.27, 6.81], [-3.72, 2.63, 6.74], [-1.86, 3.95, 8.0], [-1.86, 1.32, 8.0], [-0.01, 7.9, 9.35], [0.0, 5.27, 9.37], [-1.86, 1.32, 10.65], [-1.86, 3.95, 10.65], [0.0, 5.27, 11.97], [-3.73, 2.63, 11.97], [-1.86, 3.95, 13.28], [-1.86, 1.32, 13.28], [-3.69, 2.64, 14.61], [0.0, 5.27, 14.57], [1.85, 6.55, 15.94], [-1.84, 3.98, 15.93], [0.0, 5.27, 17.24], [-3.65, 2.66, 17.31], [-1.89, 4.17, 18.47], [1.89, 6.34, 18.49], [-2.28, 4.61, 31.39], [-4.45, 4.18, 31.66], [-4.44, 4.19, 29.47], [-2.27, 4.63, 29.29], [-2.28, 4.62, 27.13], [-4.45, 4.18, 27.13], [-4.31, 4.47, 25.03], [-2.14, 4.87, 24.88], [-2.15, 4.84, 22.63], [-4.37, 4.3, 22.77], [-4.17, 4.5, 20.62], [-2.1, 4.84, 20.36], [0.21, 2.86, 31.39], [-1.96, 2.42, 31.66], [-1.95, 2.43, 29.47], [0.22, 2.87, 29.29], [0.21, 2.86, 27.13], [-1.97, 2.42, 27.13], [-1.69, 2.67, 25.01], [0.45, 3.24, 24.98], [0.22, 2.99, 22.78], [-1.95, 2.59, 22.84], [-1.78, 2.64, 20.73], [0.37, 3.08, 20.63], [-4.76, 6.37, 31.39], [-6.93, 5.93, 31.66], [-6.92, 5.94, 29.47], [-4.75, 6.38, 29.29], [-4.76, 6.37, 27.13], [-6.93, 5.93, 27.13], [0.66, 1.02, 25.02], [-4.56, 6.63, 24.88], [-4.52, 6.52, 22.62], [-6.7, 6.15, 22.78], [0.52, 0.87, 20.63], [-4.65, 6.62, 20.41], [-0.41, 7.25, 31.39], [-2.58, 6.81, 31.66], [-2.57, 6.82, 29.47], [-0.4, 7.26, 29.29], [-0.41, 7.25, 27.13], [-2.59, 6.81, 27.13], [-2.34, 7.12, 25.03], [-0.16, 7.6, 24.98], [-0.35, 7.32, 22.79], [-2.46, 7.05, 22.82], [-2.45, 7.08, 20.65], [-0.25, 7.51, 20.67], [2.07, 5.49, 31.39], [-0.1, 5.05, 31.66], [-0.09, 5.07, 29.47], [2.08, 5.5, 29.29], [2.07, 5.49, 27.13], [-0.1, 5.06, 27.13], [0.0, 5.39, 25.0], [2.22, 5.71, 24.88], [2.28, 5.66, 22.64], [0.08, 5.19, 22.76], [-0.0, 5.3, 20.59], [2.16, 5.72, 20.4], [-2.9, 9.0, 31.39], [-5.07, 8.57, 31.66], [-5.06, 8.58, 29.47], [-2.89, 9.02, 29.29], [-2.9, 9.01, 27.13], [-5.07, 8.57, 27.13], [-4.83, 8.8, 25.01], [-2.71, 9.33, 24.9], [-2.88, 9.23, 22.66], [2.4, 3.42, 22.79], [-4.84, 8.76, 20.63], [-2.69, 9.24, 20.44]], "relaxed_positions_A": [[-3.73, 5.27, 6.81], [-3.72, 7.9, 6.74], [-1.86, 9.22, 8.0], [-1.86, 6.59, 8.0], [-3.74, 7.9, 9.35], [-3.72, 5.27, 9.37], [-1.86, 6.59, 10.65], [-1.86, 9.22, 10.65], [-3.73, 5.27, 11.97], [-3.73, 7.9, 11.97], [-5.59, 3.95, 13.28], [-1.86, 6.59, 13.28], [-3.73, 7.9, 14.59], [-3.73, 5.28, 14.59], [-1.84, 6.65, 15.79], [-5.55, 3.95, 15.91], [-3.77, 5.26, 17.24], [-3.71, 7.92, 17.22], [-1.94, 9.27, 18.49], [-1.8, 6.57, 18.18], [3.72, 5.27, 6.81], [0.0, 2.63, 6.74], [1.86, 3.95, 8.0], [-5.59, 6.59, 8.0], [-0.01, 2.63, 9.35], [-7.45, 5.27, 9.37], [-5.59, 6.59, 10.65], [1.86, 3.95, 10.65], [0.0, 0.0, 11.97], [0.0, 2.63, 11.97], [1.86, 3.95, 13.28], [-5.59, 6.59, 13.28], [-0.04, 2.62, 14.62], [-3.72, 10.53, 14.6], [-5.62, 6.6, 15.92], [1.83, 3.88, 15.8], [-7.41, 5.27, 17.26], [-0.13, 2.57, 17.33], [1.79, 3.96, 18.18], [-5.48, 6.55, 18.44], [-0.0, 5.27, 6.81], [-3.72, 2.63, 6.74], [-1.86, 3.95, 8.0], [-1.86, 1.32, 8.0], [-0.01, 7.9, 9.35], [0.0, 5.27, 9.37], [-1.86, 1.32, 10.65], [-1.86, 3.95, 10.65], [0.0, 5.27, 11.97], [-3.73, 2.63, 11.97], [-1.86, 3.95, 13.28], [-1.86, 1.32, 13.28], [-3.69, 2.64, 14.61], [0.0, 5.27, 14.57], [1.84, 6.53, 15.92], [-1.84, 3.99, 15.9], [0.0, 5.27, 17.22], [-3.62, 2.67, 17.31], [-1.89, 4.19, 18.44], [1.86, 6.33, 18.53], [-2.17, 4.8, 31.39], [-4.35, 4.37, 31.65], [-4.34, 4.38, 29.46], [-2.16, 4.82, 29.28], [-2.17, 4.81, 27.12], [-4.35, 4.37, 27.12], [-4.35, 4.57, 25.01], [-2.18, 4.84, 24.9], [-2.1, 4.85, 22.69], [-4.34, 4.38, 22.76], [-4.1, 4.52, 20.6], [-2.07, 4.94, 20.39], [0.31, 3.05, 31.39], [-1.86, 2.61, 31.65], [-1.85, 2.62, 29.46], [0.32, 3.06, 29.28], [0.31, 3.05, 27.12], [-1.86, 2.61, 27.12], [-1.64, 2.64, 24.95], [0.45, 3.31, 24.92], [0.22, 3.24, 22.71], [-1.91, 2.59, 22.79], [-1.77, 2.7, 20.68], [0.42, 3.16, 20.53], [-4.66, 6.56, 31.39], [-6.83, 6.12, 31.65], [-6.82, 6.13, 29.46], [-4.65, 6.57, 29.28], [-4.66, 6.56, 27.12], [-6.83, 6.12, 27.12], [0.61, 1.1, 24.99], [-4.56, 6.68, 24.86], [-4.52, 6.55, 22.57], [-6.67, 6.32, 22.76], [0.48, 1.05, 20.61], [-4.69, 6.59, 20.36], [-0.31, 7.44, 31.39], [-2.48, 7.0, 31.65], [-2.47, 7.01, 29.46], [-0.3, 7.45, 29.28], [-0.31, 7.44, 27.12], [-2.49, 7.0, 27.12], [-2.28, 7.11, 24.98], [-0.14, 7.69, 24.97], [-0.36, 7.46, 22.76], [-2.45, 7.1, 22.77], [-2.56, 7.22, 20.59], [-0.28, 7.54, 20.7], [2.17, 5.68, 31.39], [0.0, 5.24, 31.65], [0.01, 5.26, 29.46], [2.18, 5.69, 29.28], [2.17, 5.69, 27.12], [-0.0, 5.25, 27.12], [-0.07, 5.5, 25.0], [2.18, 5.69, 24.92], [2.38, 5.67, 22.7], [0.11, 5.39, 22.75], [-0.02, 5.21, 20.54], [2.14, 5.74, 20.51], [-2.79, 9.2, 31.39], [-4.97, 8.76, 31.65], [-4.96, 8.77, 29.46], [-2.78, 9.21, 29.28], [-2.8, 9.2, 27.12], [-4.97, 8.76, 27.12], [-4.83, 8.77, 24.96], [-2.73, 9.35, 24.9], [-2.88, 9.36, 22.65], [2.42, 3.46, 22.73], [-4.74, 8.73, 20.58], [-2.65, 9.4, 20.44]], "largest_force_eV_per_A": 0.079}, "run_times": ["structure search with the learned potential PET-MAD and D3 (132 atoms): 259 s on 16 vCPUs (AMD EPYC).", "r²SCAN+rVV10 relaxation of a slab in our DFT code, 7 runs (60 to 132 atoms): 32 to 2,336 s each on 16 vCPUs (AMD EPYC, Intel Xeon).", "r²SCAN+rVV10 single point of a slab in our DFT code, 5 runs (60 to 132 atoms): 73 to 672 s each on 16 vCPUs (AMD EPYC, Intel Xeon)."]}